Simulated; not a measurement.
{"formula": "RbCu2P2S6", "space_group": "P-1", "property": "relaxed structure and formation energy", "method": {"name": "r²SCAN+rVV10", "program": "dft", "known_error": "On compounds with a large volume per atom in our tests, it missed measured formation enthalpies by 0.06 eV per atom and volumes by 1.7% on average. Its competing phases and elements may have used any of our builds. Put on one zero, their energies agreed within 0.13 meV per atom in nine of ten, but about one magnetic run in fifty ended in another state."}, "notes": ["The hull is built from a list of measured and predicted phases of these elements, in the same method. Most of those were relaxed by a learned potential and then loosely by DFT, which in a few left the potential's cell as it was.", "In our tests the cohesive energies of 22 transition metals missed by 0.4 eV per atom on average, and a compound carries its elements' errors in proportion.", "A label such as S1 counts that element's sites, in the structure's order.", "The formation energy is relative to bcc Rb, fcc Cu, black P (measured enthalpies usually start from red P or else from white P, which lies higher) and orthorhombic S₈.", "Our list of phases has no other structure of this formula, so none was compared.", "Its gap is called direct or indirect in the zone of the magnetic cell, which is twice as large as the crystal's primitive cell and folds its bands.", "r²SCAN+rVV10 can choose the wrong magnetic order, or give one to a crystal that really has none."], "caution": "Some of these results are doubtful; see the notes after them.", "structure": {"cell": {"a": 6.253, "b": 6.764, "c": 7.877, "alpha": 74.46, "beta": 66.03, "gamma": 63.06}, "sites": [["Rb", "1a", 0, 0, 0], ["Cu", "2i", 0.2897, 0.2131, 0.4153], ["P", "2i", 0.3607, 0.6476, 0.4442], ["S", "2i", 0.0421, 0.7555, 0.6629], ["S", "2i", 0.3328, 0.5418, 0.2425], ["S", "2i", 0.4378, 0.1471, 0.6594]], "relaxed_in": "r²SCAN+rVV10", "before_relaxation": {"source": "a calculated one from the Alexandria database", "space_group": "P-1", "cell": {"a": 6.347, "b": 6.856, "c": 8.013, "alpha": 74.31, "beta": 67.43, "gamma": 64.16}, "sites": [["Rb", "1a", 0, 0, 0], ["Cu", "2i", 0.2889, 0.2162, 0.4133], ["P", "2i", 0.3599, 0.6456, 0.4453], ["S", "2i", 0.0509, 0.7449, 0.6558], ["S", "2i", 0.3327, 0.5421, 0.2443], ["S", "2i", 0.4519, 0.1412, 0.6516]]}}, "values": {"formation_energy_eV_per_atom": -0.481, "energy_above_hull_meV_per_atom": 88, "cohesive_energy_eV_per_atom": 3.63, "band_gap_eV": 0.06, "gap_is_direct": false, "least_direct_gap_eV": 0.16, "density_g_per_cm3": 2.87, "volume_Å3_per_atom": 24.55, "magnetic_order": "antiferromagnetic", "kind_of_order_is_decided_in_this_method": true, "net_moment_μB_per_formula_unit": 0.0, "dimensions_of_bonding": 3, "is_polar": false, "nearest_neighbours_Å": {"P–S": 2.0, "Cu–S": 2.3, "Rb–S": 3.28}, "neighbours": {"Rb": "6 S (2 at 3.28, 2 at 3.35 and 2 at 3.44 Å) [RbS₆ octahedron, angles 75 to 105°]", "Cu": "4 S (1 at 2.30, 2 at 2.32 and 1 at 2.34 Å) [CuS₄, with angles of 89 to 145°]", "P": "3 S (1 at 2.00, 1 at 2.01 and 1 at 2.08 Å) and 1 P at 2.22 Å", "S1": "1 P at 2.01 Å, 1 Cu at 2.30 Å (P–S–Cu 107°) and 1 Rb at 3.35 Å", "S2": "1 P at 2.00 Å, 1 Cu at 2.34 Å (P–S–Cu 96°) and 1 Rb at 3.44 Å", "S3": "1 P at 2.08 Å, 2 Cu at 2.32 Å and 1 Rb at 3.28 Å"}, "shortest_distances_of_other_pairs_Å": {"Cu–Cu": 3.31}, "lowest_mixture_of_other_formulas": [{"formula": "Cu3PS4", "space_group": "Pmn2_1", "share_of_atoms": 0.413, "formation_energy_eV_per_atom": -0.376, "structure_is_from": "the Materials Project"}, {"formula": "Rb2CuP3S9", "space_group": "P2_1/c", "share_of_atoms": 0.332, "formation_energy_eV_per_atom": -0.661, "structure_is_by_analogy": true}, {"formula": "Rb2P2S6", "space_group": "Immm", "share_of_atoms": 0.233, "formation_energy_eV_per_atom": -0.821, "structure_is_from": "the Materials Project"}, {"formula": "Cu2P7", "space_group": "C2/m", "share_of_atoms": 0.022, "formation_energy_eV_per_atom": -0.149, "structure_is_from": "the Materials Project"}], "energy_above_that_mixture_meV_per_atom": 88}, "notes_on_the_results": {"notes": ["DFT reaches this structure both by itself and after a learned potential has taken the relaxation's first steps. No distortion of lower symmetry was looked for, except any that an order of spins or orbitals brings, so the crystal may be unstable against one.", "Through its 4 S, Cu shares an edge with 1 Cu, and corners with 4 P. Through its 3 S, P shares corners with 4 Cu. That count leaves out Rb.", "DFT often gives a metal weak moments that the real one lacks, so this one's may not be real.", "In r²SCAN+rVV10, a gap as narrow as this crystal's is often half the real one, or less."]}, "run_times": {"relaxation_and_ground_state": ["The learned potential PET-MAD, first guess at the structure, which DFT may not use (11 atoms): 13 s on 4 vCPUs (Intel Xeon).", "r²SCAN+rVV10 single point, 27 runs: from 6 s (11 atoms, 140 k-points, light settings) to 94 s (11 atoms, 140 k-points, spin-polarised, light settings) on 16 vCPUs, summing to 11 min.", "r²SCAN+rVV10 relaxation, 3 runs (11 atoms, spin-polarised): from 28 s (60 k-points, 6 steps) to 45 s (144 k-points, 8 steps) on 16 vCPUs (Intel Xeon), summing to 1.8 min.", "r²SCAN+rVV10 single point with band energies, 3 runs (22 atoms, 192 k-points, spin-polarised): from 67 s (bands at 15 k-points) to 2.9 min (bands at 281 k-points) on 16 vCPUs (Intel Xeon), summing to 5.2 min.", "Together these used 4.7 vCPU-hours."]}}